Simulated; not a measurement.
{"formula": "ZnTe", "crystal": "ZnTe", "space_group": "F-43m", "property": "how much a point defect lowers the lattice thermal conductivity", "of": {"defect": "H between the atoms", "charge": -1, "unpaired_electrons": 0, "masses_amu": {"H": 1.0}, "1e20_per_cm3_as_percent_of_the_atoms": 0.29}, "series": ["Defects between the atoms in ZnTe, at a charge of −1, as scatterers of heat", "H between the atoms in ZnTe, at each charge, as a scatterer of heat", "H between the atoms in different crystals, at a charge of −1, as a scatterer of heat"], "method": {"programs": "VASP 6.6.1 for the forces, phono3py 4.13 for three-phonon scattering and the Boltzmann equation, FourPhonon 1.3 for four-phonon scattering, and our own scripts for the sum over the three lowest branches, isotope scattering (by Tamura's formula), relaxations, force constants and T-matrix", "steps": ["The defect's spin and starting structure were taken from a separate search of ours in VASP, among several structures. By that search's energies in r²SCAN+rVV10, set against HSE06's band edges, this is its stable charge for Fermi levels from 1.04 to 2.32 eV above the valence-band top, in a gap of 2.32 eV.", "It was relaxed in r²SCAN in supercells of 64 and 216 sites, and from r²SCAN's structure in HSE06 and in PBEsol in 64, each at that method's own lattice constants, in a uniform background charge. Since one k-point can distort a defect in the small supercell, r²SCAN relaxed it there with 4 symmetric ones, and the force that one alone then leaves was taken out of the other two methods' relaxations. Its distances and stretching constants are given for the large supercell in r²SCAN, and for the small one in the other two.", "In each of those, force constants were calculated for the guest and its first neighbours, and for any far-moved or spin-bearing atoms and their neighbours, by moves of ±0.02 Å, with symmetry used for equivalent atoms. HSE06 and PBEsol take the change from the small supercell to the large one from r²SCAN. Further out, to about 12 Å, the change in the force constants comes from the defect's strain and the pure crystal's third-order constants.", "Each phonon's rate of scattering is the T-matrix's, which holds to all orders for one defect in an endless crystal (after Mingo and others, 2010). It's averaged over the defect's orientations, multiplied by the concentration, and added to the phonon's other rates. A rate that is given for a frequency is a weighted mean over the phonons within about 12% of it, each scaled to it as the fourth power (or within about 20% and as the square, for the pure crystal's). So near a sharp resonance it can be far from the rate at that very frequency. Mass and bonds interfere, so their separate parts don't add up to the whole. A resonance here is a frequency at which one scattering channel's phase shift rises through an odd multiple of π/2, where that channel scatters as strongly as it can. It may be sharp or very broad, and is counted only if the shift goes on by at least 0.1π before it falls back. The shifts are found with the crystal's spectrum smoothed over about 0.2% of its highest frequency, so a resonance that needs a sharper feature of that spectrum, such as a flat band's edge, isn't counted. In 200 tests on coarser grids of frequencies and wavevectors, 96% gave the same result within 3%. In the others the lowest resonance moved by up to 60%, or was found on only one grid.", "The pure crystal was relaxed in each method, at 0 K and with no thermal expansion. HSE06's was relaxed in r²SCAN with the hybrid's change in the forces and stress added, as found in a supercell of 64 atoms.", "Its harmonic force constants come from moving each atom by ±0.02 Å, in r²SCAN in a supercell of 216 atoms. HSE06's and PBEsol's are those, plus the method's own difference from r²SCAN in 64 atoms. Each supercell has one k-point, away from Γ, and a cutoff of 420 eV. The dipoles' long-range part has VASP's Born charges in PBEsol, and the electronic permittivity in r²SCAN from our DFT code. It's multiplied by 1.06 in HSE06 and 0.84 in PBEsol, as fitted to their distant force constants.", "Its third- and fourth-order constants were fitted to the forces in small, randomly shaken supercells, in r²SCAN and in PBEsol. HSE06 has no fit of its own. It takes r²SCAN's, with the third order multiplied by 0.99, the ratio of the two methods' cubic forces in one shaken supercell.", "The conductivity is the lattice's alone, with three-phonon, four-phonon and natural isotope scattering, and is a mean over directions unless one is named. Relaxation times were summed over a mesh of 29,791 wavevectors, except in the three lowest branches, which our own script summed over 6,000 distinct ones that crowd towards Γ. There the three- and four-phonon rates are interpolated, with the three-phonon ones near Γ calculated on meshes two and four times as fine. For longer waves than were calculated, both are taken to fall as the square of the frequency. What the full solution of the Boltzmann equation adds to the relaxation times' result was taken from a mesh of 9,261 wavevectors, and the tunnelling between branches was added."], "known_error": "This method missed our pass mark against measurements at 300 K. For 11 impurities that give few free carriers, r²SCAN's added thermal resistivity is typically off by a factor of 1.6, either way, where the mark was 1.5. The worst three are off by 2.5 to 3, and the conductivity itself typically by 22%. Of 21 pairs of their samples that differ clearly, 15 are in the right order. A twelfth impurity gave no result. No interstitial is in that check. It's much worse for dopants that give free carriers. For five in Si, 3C-SiC and GaN, the measured added resistivity is typically four times r²SCAN's, and can be far more, probably because the carriers' own scattering is left out. So these values aren't those of a crystal with that many free carriers. The change in the force constants is cut off beyond the nearest atoms, in every method alike. Against r²SCAN's own forces for a frozen sound wave, on ten dopants, that put the bonds' part of the scattering off by about 10% in the middle of the acoustic band, and by a typical factor of 1.5 (2.7 at worst) at the lowest frequencies tested, either way. Against published calculations of 12 defects, r²SCAN's added resistivity is within 40% for nine. For three shallow dopants it's about two to four times smaller than theirs, which we haven't explained."}, "results": {"r²SCAN": {"mean_conductivity_at_300_K_without_free_carriers_W_per_m_K": {"pure": 18.3, "1e17 per cm³": 18.1, "1e18 per cm³": 17.0, "1e19 per cm³": 13.5, "1e20 per cm³": 7.27, "1e21 per cm³": 2.61}, "defects_per_cm3_that_lower_it_by": {"a tenth": 1.8e+18, "half": 5.3e+19}, "with_1e20_defects_per_cm3": {"fall_at_300_K_percent": 60, "added_thermal_resistivity_at_300_K_m_K_per_kW": 83, "conductivity_at_300_K_with_part_of_the_scattering_W_per_m_K": {"the change of the bonds alone, as if the guest had no mass": 7.28}, "other_conductivities_W_per_m_K": {"at 200 K": {"pure": 29.7, "with_defects": 9.52}, "at 400 K": {"pure": 12.8, "with_defects": 5.9}, "at 600 K": {"pure": 7.64, "with_defects": 4.26}, "with boundaries that limit free paths to 20 nm, at 300 K": {"pure": 3.06, "with_defects": 2.26}, "with boundaries that limit free paths to 100 nm, at 300 K": {"pure": 6.65, "with_defects": 3.83}, "with boundaries that limit free paths to 1000 nm, at 300 K": {"pure": 13.0, "with_defects": 5.56}}, "below_which_half_of_the_heat_is_carried_by_relaxation_times_at_300_K": {"frequency_THz": {"pure": 1.0}, "free_path_nm": {"pure": 380}}, "mean_scattering_rates_of_phonons_at_300_K_per_ns": {"0.5 THz": {"by_the_defects": 1.2, "by_their_bonds_alone": 1.2, "in_the_pure_crystal": 3.7}, "1 THz": {"by_the_defects": 37, "by_their_bonds_alone": 38, "in_the_pure_crystal": 6.8}, "1.5 THz": {"by_the_defects": 50, "by_their_bonds_alone": 50, "in_the_pure_crystal": 49}, "2 THz": {"by_the_defects": 59, "by_their_bonds_alone": 59, "in_the_pure_crystal": 67}}}, "lowest_resonance": {"frequency_THz": 0.88}, "the_guest's_neighbours": [{"to": "2 Zn", "distance_Å": 1.71, "stretching_constant_eV_per_Å2": 3.8}, {"to": "2 Zn", "distance_Å": 2.8, "stretching_constant_eV_per_Å2": -0.1}, {"to": "4 Te", "distance_Å": 3.14, "stretching_constant_eV_per_Å2": 1.0}, {"to": "1 Te", "distance_Å": 3.15, "stretching_constant_eV_per_Å2": 0.3}, {"to": "1 Te", "distance_Å": 3.16, "stretching_constant_eV_per_Å2": 1.3}], "principal_stiffnesses_against_moving_that_atom_alone_eV_per_Å2": {"H": [1.7, 4.7, 7.1]}}, "HSE06": {"mean_conductivity_at_300_K_without_free_carriers_W_per_m_K": {"pure": 17.5, "1e17 per cm³": 17.3, "1e18 per cm³": 16.4, "1e19 per cm³": 13.1, "1e20 per cm³": 6.92, "1e21 per cm³": 2.39}, "defects_per_cm3_that_lower_it_by": {"a tenth": 2e+18, "half": 5.3e+19}, "with_1e20_defects_per_cm3": {"fall_at_300_K_percent": 60, "added_thermal_resistivity_at_300_K_m_K_per_kW": 87, "conductivity_at_300_K_with_part_of_the_scattering_W_per_m_K": {"the change of the bonds alone, as if the guest had no mass": 6.92}, "other_conductivities_W_per_m_K": {"at 200 K": {"pure": 28.4, "with_defects": 9.0}, "at 400 K": {"pure": 12.2, "with_defects": 5.64}, "at 600 K": {"pure": 7.27, "with_defects": 4.07}, "with boundaries that limit free paths to 20 nm, at 300 K": {"pure": 2.95, "with_defects": 2.19}, "with boundaries that limit free paths to 100 nm, at 300 K": {"pure": 6.41, "with_defects": 3.73}, "with boundaries that limit free paths to 1000 nm, at 300 K": {"pure": 12.5, "with_defects": 5.39}}, "below_which_half_of_the_heat_is_carried_by_relaxation_times_at_300_K": {"frequency_THz": {"pure": 1.0}, "free_path_nm": {"pure": 390}}, "mean_scattering_rates_of_phonons_at_300_K_per_ns": {"0.5 THz": {"by_the_defects": 1.7, "by_their_bonds_alone": 1.7, "in_the_pure_crystal": 3.7}, "1 THz": {"by_the_defects": 18, "by_their_bonds_alone": 18, "in_the_pure_crystal": 6.9}, "1.5 THz": {"by_the_defects": 51, "by_their_bonds_alone": 51, "in_the_pure_crystal": 51}, "2 THz": {"by_the_defects": 59, "by_their_bonds_alone": 59, "in_the_pure_crystal": 69}}}, "lowest_resonance": {"frequency_THz": 0.8}, "the_guest's_neighbours": [{"to": "1 Zn", "distance_Å": 1.73, "stretching_constant_eV_per_Å2": 3.7}, {"to": "1 Zn", "distance_Å": 1.74, "stretching_constant_eV_per_Å2": 3.3}, {"to": "2 Zn", "distance_Å": 2.82, "stretching_constant_eV_per_Å2": -0.1}, {"to": "2 Te", "distance_Å": 3.14, "stretching_constant_eV_per_Å2": 1.0}, {"to": "2 Te", "distance_Å": 3.16, "stretching_constant_eV_per_Å2": 0.9}, {"to": "1 Te", "distance_Å": 3.16, "stretching_constant_eV_per_Å2": 1.3}, {"to": "1 Te", "distance_Å": 3.17, "stretching_constant_eV_per_Å2": 0.3}], "principal_stiffnesses_against_moving_that_atom_alone_eV_per_Å2": {"H": [1.6, 4.4, 6.7]}}, "PBEsol": {"mean_conductivity_at_300_K_without_free_carriers_W_per_m_K": {"pure": 21.6, "1e17 per cm³": 21.3, "1e18 per cm³": 19.7, "1e19 per cm³": 15.3, "1e20 per cm³": 7.87, "1e21 per cm³": 2.77}, "defects_per_cm3_that_lower_it_by": {"a tenth": 1.2e+18, "half": 4.2e+19}, "with_1e20_defects_per_cm3": {"fall_at_300_K_percent": 64, "added_thermal_resistivity_at_300_K_m_K_per_kW": 81, "conductivity_at_300_K_with_part_of_the_scattering_W_per_m_K": {"the change of the bonds alone, as if the guest had no mass": 7.87}, "other_conductivities_W_per_m_K": {"at 200 K": {"pure": 36.4, "with_defects": 10.3}, "at 400 K": {"pure": 14.7, "with_defects": 6.39}, "at 600 K": {"pure": 8.43, "with_defects": 4.58}, "with boundaries that limit free paths to 20 nm, at 300 K": {"pure": 2.9, "with_defects": 2.19}, "with boundaries that limit free paths to 100 nm, at 300 K": {"pure": 6.35, "with_defects": 3.87}, "with boundaries that limit free paths to 1000 nm, at 300 K": {"pure": 13.5, "with_defects": 5.93}}, "below_which_half_of_the_heat_is_carried_by_relaxation_times_at_300_K": {"frequency_THz": {"pure": 0.91}, "free_path_nm": {"pure": 560}}, "mean_scattering_rates_of_phonons_at_300_K_per_ns": {"0.5 THz": {"by_the_defects": 1.5, "by_their_bonds_alone": 1.5, "in_the_pure_crystal": 3.5}, "1 THz": {"by_the_defects": 9.1, "by_their_bonds_alone": 9.2, "in_the_pure_crystal": 6.1}, "1.5 THz": {"by_the_defects": 52, "by_their_bonds_alone": 52, "in_the_pure_crystal": 62}, "2 THz": {"by_the_defects": 59, "by_their_bonds_alone": 59, "in_the_pure_crystal": 83}}}, "lowest_resonance": {"frequency_THz": 0.74}, "the_guest's_neighbours": [{"to": "1 Zn", "distance_Å": 1.72, "stretching_constant_eV_per_Å2": 3.8}, {"to": "1 Zn", "distance_Å": 1.74, "stretching_constant_eV_per_Å2": 3.2}, {"to": "2 Zn", "distance_Å": 2.78, "stretching_constant_eV_per_Å2": -0.1}, {"to": "1 Te", "distance_Å": 3.09, "stretching_constant_eV_per_Å2": 0.3}, {"to": "2 Te", "distance_Å": 3.1, "stretching_constant_eV_per_Å2": 0.9}, {"to": "2 Te", "distance_Å": 3.13, "stretching_constant_eV_per_Å2": 0.9}, {"to": "1 Te", "distance_Å": 3.17, "stretching_constant_eV_per_Å2": 1.2}], "principal_stiffnesses_against_moving_that_atom_alone_eV_per_Å2": {"H": [1.5, 4.3, 6.3]}}}, "agreement": "At 300 K, 1e20 of these defects per cm³ lower the mean conductivity by 60% in r²SCAN, 60% in HSE06 and 64% in PBEsol. So the methods agree closely on the added resistivity, whose largest value is 1.08 times the smallest. The lowest resonance is at 0.88 THz in r²SCAN, 0.8 THz in HSE06 and 0.74 THz in PBEsol.", "structure": {"host": {"cell_in_Å": {"r²SCAN": {"a": 6.114}, "HSE06": {"a": 6.138}, "PBEsol": {"a": 6.071}}, "sites_in_r²SCAN": [["Zn", "4a", 0.0, 0.0, 0.0], ["Te", "4c", 0.25, 0.25, 0.25]], "starting_structure": "a measured one from the Crystallography Open Database"}, "the_guest's_place_in_r²SCAN_as_fractions_of_the_cell": [0.249, 0.268, 0.749], "nearby_atoms_in_r²SCAN_in_Å_from_the_guest_with_x_along_a_and_y_in_the_plane_of_a_and_b": [["H", 0.0, 0.0, 0.0], ["Zn", 1.01, 0.94, 1.01], ["Zn", -1.02, 0.94, -1.01], ["Zn", -1.58, -1.68, 1.59], ["Zn", 1.59, -1.68, -1.58], ["Te", -3.14, -0.16, 0.07], ["Te", 0.0, -3.14, 0.01], ["Te", 0.07, -0.16, -3.13], ["Te", -0.05, -0.16, 3.15], ["Te", 3.14, -0.16, -0.05], ["Te", 0.0, 3.16, 0.01]]}, "notes": {"on all the methods": ["These values are for this defect alone, spread at random, with no clusters or precipitates. The higher concentrations may be far more than the crystal can dissolve.", "A charged defect comes with free carriers or with other defects that balance its charge, and their own scattering is left out, as is any heat that carriers conduct. For a shallow dopant, the free carriers can scatter more than the dopant does.", "The charge's pull on the ions is included only within the supercell. In 16 tests in r²SCAN, carrying it on to 11 Å by Coulomb's law typically raised the added resistivity by about 10% (from −4 to +21%), so it's probably a little low here, unless other charges screen that pull. The rates at the lowest frequencies typically rose by half, and at most nearly threefold, while some others fell. In 56 more tests it moved the lowest resonance by over 10% in about a tenth, and at most by a factor of two.", "Spin–orbit coupling is left out.", "In r²SCAN, the added resistivity at 1e20 per cm³ changes by 1.1% without the finest mesh of wavevectors, by relaxation times.", "The pure crystal's own force constants and scattering rates were calculated once beforehand, in 942 core-hours, which the runs below leave out.", "VASP prints its BRMIX warning once in a charged cell's first, rough run, since that starts from neutral atoms' density. That one is harmless."], "on r²SCAN": ["An atom beside the defect is held so loosely that it would move by 0.24 Å (root mean square) along its softest direction at 300 K, against 0.12 Å in the pure crystal. Harmonic force constants describe that poorly, so these values are rough."], "on HSE06": ["An atom beside the defect is held so loosely that it would move by 0.27 Å (root mean square) along its softest direction at 300 K, against 0.12 Å in the pure crystal. Harmonic force constants describe that poorly, so these values are rough.", "Left free, it lost some of the symmetry of r²SCAN's structure in the small supercell, but gained under 1 meV by that. The single k-point lacks that symmetry too and is the likely cause, so it was relaxed again with the symmetry held, and that is the structure used."], "on PBEsol": ["An atom beside the defect is held so loosely that it would move by 0.30 Å (root mean square) along its softest direction at 300 K, against 0.12 Å in the pure crystal. Harmonic force constants describe that poorly, so these values are rough."]}, "run_times": ["r²SCAN relaxation in VASP, 7 runs (65 to 217 atoms): 914 to 6,595 s each on 32 vCPUs (AMD EPYC, Intel Xeon).", "r²SCAN relaxation in VASP (65 atoms): 229 s on 16 vCPUs (Intel Xeon).", "r²SCAN force constants in VASP, 5 runs (65 atoms): 1,672 to 4,461 s each on 16 vCPUs (AMD EPYC, Intel Xeon).", "the change in the force constants, and the supercell's stability, 8 runs: 1 to 2 s each on 4 vCPUs (AMD EPYC, Intel Xeon).", "r²SCAN force constants in VASP, 10 runs (217 atoms): 7,270 to 12,206 s each on 32 vCPUs (AMD EPYC, Intel Xeon).", "the T-matrix, and the Boltzmann equation in phono3py, 3 runs: 318 to 399 s each on 16 vCPUs (AMD EPYC, Intel Xeon).", "the scattering's phase shifts, for any resonances, 3 runs: 66 to 69 s each on 16 vCPUs (Intel Xeon).", "HSE06 relaxation in VASP, 2 runs (65 atoms): 1,728 to 1,745 s each on 32 vCPUs (AMD EPYC).", "HSE06 force constants in VASP, 10 runs (65 atoms): 1,481 to 3,545 s each on 32 vCPUs (AMD EPYC, Intel Xeon).", "PBEsol relaxation in VASP (65 atoms): 331 s on 16 vCPUs (AMD EPYC).", "PBEsol force constants in VASP, 2 runs (65 atoms): 2,061 to 3,491 s each on 16 vCPUs (AMD EPYC)."]}